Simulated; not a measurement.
{"formula": "Pd2AuAl3", "space_group": "P4/mmm", "property": "electric field gradients and quadrupole couplings", "method": {"name": "r²SCAN", "program": "our DFT code", "known_error": "These runs use's own PAW data, which differ from the ground state's."}, "notes": ["The gradients are for atoms at rest. Vzz is the tensor's principal value of largest size. A coupling is the size of eQVzz/h, for the isotope's tabulated quadrupole moment Q (Stone, IAEA, INDC(NDS)-0833, 2021). A site's number counts its element's sites in the structure's order.", "Spin–orbit coupling is left out, which can move the gradients at and beside Au. In our tests it moved some heavy elements' by next to nothing, and Bi's in Bi₂Se₃ by over half."], "caution": "Some of these results are doubtful; see the notes after them.", "structure": {"cell": {"a": 3.094, "c": 9.263}, "sites": [["Pd", "2g", 0, 0, 0.3368], ["Au", "1a", 0, 0, 0], ["Al", "1d", 0.5, 0.5, 0.5], ["Al", "2h", 0.5, 0.5, 0.1792]], "relaxed_in": "r²SCAN", "starting_structure": "a calculated one from the Alexandria database"}, "values": {"sites": {"Pd": {"Vzz_1e21_V_per_m2": 0.23, "asymmetry": 0.0, "isotope": "105Pd", "quadrupole_coupling_size_MHz": 3.64, "highest_NQR_line_MHz": 1.09}, "Au": {"Vzz_1e21_V_per_m2": -3.8, "asymmetry": 0.0, "Vzz_axis": "along c", "isotope": "197Au", "quadrupole_coupling_size_MHz": 50.2, "highest_NQR_line_MHz": 25.1}, "Al1": {"Vzz_1e21_V_per_m2": 0.2, "asymmetry": 0.0, "isotope": "27Al", "quadrupole_coupling_size_MHz": 0.725, "highest_NQR_line_MHz": 0.218}, "Al2": {"Vzz_1e21_V_per_m2": 0.01}}}, "ground_state": {"method": "r²SCAN", "program": "our DFT code", "energy_above_hull_meV_per_atom": 59, "magnetic_order": "none"}, "notes_on_the_results": {"notes": ["At Au, a coarser mesh of k-points changes the gradient by 5%.", "By Löwdin's projections in our DFT code, Au's d orbitals hold 9.59 electrons, and dxy + dx²−y² − (dxz + dyz)/2 − dz² is +0.01, with z along the axis of Vzz. These counts move charge from anions to cations, so they compare only between sites with like neighbours, and to about 0.03 electron. A positive imbalance makes Vzz more positive, but uneven p orbitals, which aren't counted, often outweigh it.", "The gradient at Pd is what is left of large parts that cancel. In our repeats of gradients over 0.3 × 10²¹ V/m² that passed our other checks, our DFT code's and VASP's sizes differed by over a quarter at 3 of 36 sites of Pd.", "The gradient at Au is less sure than the known error says. Those of linear gold(I) were 11 to 38% too small, and those of square-planar gold(III) up to 1.9 mm/s off, most of all where the measured one is near zero.", "At Pd, Al1 and Al2, a coarser mesh of k-points may change the gradient by up to a quarter, or by 0.04 × 10²¹ V/m² where it is small.", "At Al2 the asymmetry comes out as 0.00, and 27Al's coupling and highest NQR line as 0.035 and 0.01 MHz. Only Vzz is given as a value, and it shows only that the gradient is near zero, since in a metal so small a one may be mostly the k-mesh's noise."]}, "run_times": {"this_property": ["Our DFT code, r²SCAN single point with electric field gradients (6 atoms, 4,332 k-points): 52 s on 4 vCPUs (Intel Xeon).", "Our DFT code, r²SCAN single point with electric field gradients on a coarser k-mesh as a check (6 atoms, 2,250 k-points): 24 s on 4 vCPUs (Intel Xeon).", "Our DFT code, r²SCAN single point (6 atoms, 972 k-points): 12 s on 4 vCPUs (AMD EPYC).", "Together these used 5.9 vCPU-minutes."]}}